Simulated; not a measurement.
{"formula": "ZrSiS", "space_group": "P4/nmm", "property": "the optical frequencies, with the atoms that move in each", "method": {"name": "lattice dynamics at Γ, starting from the crystal as relaxed in PBE0", "program": "our DFT code", "run_in": "PBE0", "as_run": ["Our DFT code calculated the vibrations at Γ by perturbation theory in PBE0, for the relaxed crystal. The force constants come from a coarser k-mesh than usual, on which soft polar vibrations come out too soft."], "in_general": "The harmonic frequencies at the zone centre of the primitive cell are calculated in the ground state's own method and magnetic order, for a metal or an insulator. They leave out the longitudinal shift, anharmonicity and the rest of the zone, so they can't show that a crystal is stable. Against 15 or more crystals' measurements, r²SCAN's and HSE06's highest frequency was typically 2 or 3% off, more if soft. Our DFT code gives the force constants, or VASP the forces on displaced atoms, from which our own scripts take them. The scripts impose the crystal's symmetry and the acoustic sum rule, and find the modes."}, "structure": {"origin_choice": 2, "cell": {"a": 3.544, "c": 8.033}, "sites": [["Zr", "2c", 0.25, 0.25, 0.2701], ["Si", "2a", 0.75, 0.25, 0], ["S", "2c", 0.25, 0.25, 0.6215]], "relaxed_in": "PBE0", "starting_structure": "a measured one from the Crystallography Open Database"}, "values": {"lowest_optical_vibration_at_Γ_in_cm⁻¹": 134, "highest_vibration_at_Γ_without_the_longitudinal_shift_in_cm⁻¹": 348}, "notes_on_the_results": {"notes": ["Our DFT code calculated the vibrations at Γ by perturbation theory in PBE0, for the relaxed crystal. The force constants come from a coarser k-mesh than usual, on which soft polar vibrations come out too soft.", "Optical vibrations at Γ in cm⁻¹, each with the element that has the largest share of its kinetic energy: 134 (×2, 84% Zr), 204 (×2, 77% Si), 213 (81% Zr), 279 (79% S), 290 (×2, 61% S), 304 (81% S), 318 (×2, 49% Si), 331 (100% Si), 342 (×2, 50% Si), 348 (76% Si).", "Each element's frequency in cm⁻¹, if one of its atoms moved in every primitive cell, all in step, with the other atoms held, as a root mean square over sites and directions: Zr 193, Si 286 and S 275. That leaves out the forces between an atom and its own copies, the nearest 3.5 Å away, so an atom that moved alone could be far faster. The root mean square of all the frequencies at Γ, with the three acoustic ones as zero, is 255 cm⁻¹."]}, "run_times": {"this_calculation": ["Our DFT code, PBE0 DFPT Γ-point phonons with their ground state (6 atoms, 216 k-points): 3.3 min on 32 vCPUs (Intel Xeon)."]}}